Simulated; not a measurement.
{"formula": "MgZnSe2", "space_group": "R3m", "property": "Seebeck coefficient against doping and temperature", "of": {"carriers": "holes"}, "method": {"name": "Boltzmann equation at a constant relaxation time, on r²SCAN's bands with spin–orbit coupling and without rVV10", "program": "The DFT code and BoltzTraP2 26.3.1", "known_error": "In our only tests with gaps over 1 eV in r²SCAN, on three oxides and TiCoSb, whose gaps reach 2.2 eV, it fell short of all 14 measured coefficients, typically by a third."}, "notes": ["BoltzTraP2 interpolated the bands from 144 k-points that symmetry leaves distinct, and misses further points near the edges by about 1 meV.", "Each mass is that of one parabolic band with as many holes and the same conductivity or Seebeck coefficient.", "The values without an axis are for grains of all orientations side by side.", "While one sign of carrier conducts, the coefficient depends on how the relaxation time changes with energy, and not on its length. The second set of values has scattering in proportion to the density of states, which in doped crystals missed measurements by more, nearly always falling short, and sometimes had the wrong sign.", "Doping only moves the Fermi level in the static crystal's bands, which is crude at 10²¹ per cm³. Phonon drag and polarons are left out, and whether the crystal can be so doped or so heated isn't calculated.", "The remaining notes are on the crystal's structure and ground state.", "The gap in r²SCAN+rVV10 is typically 20 to 30% too narrow, by our tests."], "caution": "Some of these results are doubtful; see the notes after them.", "structure": {"cell": {"a": 4.084, "c": 20.106}, "sites": [["Mg", "3a", 0, 0, 0], ["Zn", "3a", 0, 0, 0.5001], ["Se", "3a", 0, 0, 0.1279], ["Se", "3a", 0, 0, 0.6216]], "relaxed_in": "r²SCAN+rVV10", "starting_structure": "a calculated one from the Alexandria database"}, "values": {"net_doping_per_cm3": [1e+18, 1e+19, 1e+20, 1e+21], "seebeck_coefficient_microvolt_per_K": {"300 K": [526, 333, 165, 55], "600 K": [645, 448, 258, 108], "900 K": [713, 515, 321, 153]}, "seebeck_coefficient_with_scattering_by_density_of_states_microvolt_per_K": {"300 K": [420, 232, 95, 24], "600 K": [552, 356, 176, 55], "900 K": [624, 427, 237, 87]}, "seebeck_coefficient_by_axis_microvolt_per_K": {"a": {"300 K": [519, 326, 162, 54], "600 K": [641, 444, 255, 105], "900 K": [709, 511, 318, 150]}, "c": {"300 K": [562, 365, 177, 58], "600 K": [659, 461, 268, 116], "900 K": [726, 528, 333, 165]}}, "conductivity_over_relaxation_time_1e18_per_ohm_m_s": {"300 K": [0.031, 0.3, 2.8, 22], "600 K": [0.026, 0.26, 2.5, 22], "900 K": [0.023, 0.23, 2.3, 21]}, "conductivity_over_relaxation_time_by_axis_1e18_per_ohm_m_s": {"a": {"300 K": [0.038, 0.37, 3.4, 26], "600 K": [0.031, 0.31, 3.0, 25], "900 K": [0.028, 0.28, 2.7, 24]}, "c": {"300 K": [0.016, 0.16, 1.7, 15], "600 K": [0.016, 0.16, 1.6, 14], "900 K": [0.015, 0.15, 1.5, 14]}}, "fermi_level_below_the_valence_band_top_eV": {"300 K": [-0.08, -0.02, 0.05, 0.21], "600 K": [-0.24, -0.12, 0.01, 0.2], "900 K": [-0.43, -0.25, -0.06, 0.17]}, "conductivity_mass_in_electron_masses": {"300 K": [0.92, 0.93, 1.0, 1.3], "600 K": [1.1, 1.1, 1.1, 1.3], "900 K": [1.2, 1.2, 1.2, 1.4]}, "seebeck_mass_in_electron_masses": {"300 K": [1.3, 1.3, 1.5, 1.9], "600 K": [1.6, 1.6, 1.7, 2.0], "900 K": [1.8, 1.8, 1.9, 2.1]}, "highest_power_factor_over_relaxation_time_1e10_W_per_m_K2_s": {"300 K": 8.3, "600 K": 25, "900 K": 49}, "doping_at_that_power_factor_per_cm3": {"300 K": 2e+20, "600 K": 8e+20, "900 K": 1e+21}, "seebeck_coefficient_at_that_power_factor_microvolt_per_K": {"300 K": 113, "600 K": 117, "900 K": 153}, "gap_of_these_bands_eV": 2.15}, "ground_state": {"method": "r²SCAN+rVV10", "program": "dft", "energy_above_hull_meV_per_atom": 32, "magnetic_order": "none"}, "notes_on_the_results": {"notes": ["The bands have a gap of 2.15 eV, against a gap of 2.27 eV without spin–orbit coupling.", "Within 0.3 eV of their top, the valence bands have maxima at Γ (one valley) and at Γ (one valley, 0.04 eV lower).", "The highest power factor is sought among the dopings of 10¹⁷ to 10²¹ per cm³ that give the coefficient the carriers' own sign, and leave the Fermi level within 0.5 eV of the gap. At 900 K it is still rising at one of those limits.", "The remaining notes are on the crystal's structure and ground state.", "Another structure of this formula, one from Alexandria in space group Pna2_1, lies 8 meV per atom below the crystal."]}, "run_times": {"this_property": ["r²SCAN single point, 2 runs (4 atoms): 5 s (108 k-points) and 8 s (500 k-points) on 4 vCPUs (AMD EPYC).", "r²SCAN single point with band energies, 2 runs (4 atoms, 108 k-points): 4 s (bands at 3 k-points) and 6 s (bands at 68 k-points) on 4 vCPUs (AMD EPYC).", "r²SCAN+SOC single point with band energies, 4 runs (4 atoms, 108 k-points): from 11 s (bands at 8 k-points) to 24 s (bands at 58 k-points) on 4 vCPUs (AMD EPYC), summing to 70 s.", "BoltzTraP2, band interpolation and Boltzmann transport (4 atoms, 12 bands, 144 irreducible k-points): 28 s on 4 vCPUs (AMD EPYC).", "BoltzTraP2, band interpolation and search for valleys (4 atoms, 12 bands, 144 irreducible k-points): 27 s on 4 vCPUs (AMD EPYC).", "Together these used 9.9 vCPU-minutes."]}}